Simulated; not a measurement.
{"formula": "Ba2BiTe", "space_group": "Cmcm", "property": "a calculation that gave no result", "of": {"calculation": "a calculation of field gradients", "settings": {"element": "Bi", "spin_orbit": false}}, "method": {"name": "a calculation of field gradients, for the crystal as relaxed in r²SCAN+rVV10", "program": "dft"}, "notes": ["The remaining notes are on the crystal's structure and ground state.", "r²SCAN+rVV10 can give a metal moments that are too large, or that the real one lacks, and can choose the wrong order."], "caution": "The crystal's structure or ground state is in some doubt; see the notes after the results.", "structure": {"cell": {"a": 4.97, "b": 27.119, "c": 5.074}, "sites": [["Ba", "4c", 0, 0.0611, 0.25], ["Ba", "4c", 0, 0.3159, 0.25], ["Bi", "4c", 0, 0.4546, 0.25], ["Te", "4c", 0, 0.1878, 0.25]], "relaxed_in": "r²SCAN+rVV10", "starting_structure": "a calculated one from the Alexandria database"}, "ground_state": {"method": "r²SCAN+rVV10", "program": "dft", "energy_above_hull_meV_per_atom": 89, "magnetic_order": "antiferromagnetic"}, "notes_on_the_results": {"notes": ["The electrons settled in another state when they were calculated again.", "The remaining notes are on the crystal's structure and ground state.", "The ground state's bands, in r²SCAN+rVV10, touch or overlap only slightly, and that functional can close a real gap.", "Spin–orbit coupling takes the ground state's density of states at the Fermi level from 0.10 to 0.31 per eV per atom.", "The moments vanish in a run with spin–orbit coupling, so the magnetic order that is given may exist only without it."]}, "run_times": {"this_calculation": ["r²SCAN+rVV10 single point with electric field gradients, 2 runs (16 atoms, 140 k-points, spin-polarised, 800 eV cutoff): 7.6 to 9.2 min each on 16 vCPUs (AMD EPYC)."]}}